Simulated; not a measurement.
{"formula": "La2Ru2Ga", "space_group": "C2/c", "property": "relaxed structure and formation energy", "method": {"name": "r²SCAN", "program": "dft", "known_error": "On alloys and other crystals with few anions or none in our tests, it missed measured formation enthalpies by 0.05 eV per atom and volumes by 1.5% on average. Its competing phases and elements may have used any of our builds. Put on one zero, their energies agreed within 0.13 meV per atom in nine of ten, but about one magnetic run in fifty ended in another state."}, "notes": ["The hull is built from a list of measured and predicted phases of these elements, in the same method. Most of those were relaxed by a learned potential and then loosely by DFT, which in a few left the potential's cell as it was.", "In our tests the cohesive energies of 22 transition metals missed by 0.4 eV per atom on average, and a compound carries its elements' errors in proportion.", "The states at the Fermi level are averaged over about 0.1 eV.", "The formation energy is relative to double hcp La, hcp Ru and α-Ga.", "Our list of phases has no other structure of this formula, so none was compared."], "values": {"formation_energy_eV_per_atom": -0.44, "energy_above_hull_meV_per_atom": 31, "cohesive_energy_eV_per_atom": 5.1, "band_gap_eV": 0.0, "states_at_fermi_level_per_eV_per_atom": 0.41, "unenhanced_sommerfeld_coefficient_mJ_per_K2_per_mol_of_atoms": 0.96, "density_g_per_cm3": 8.27, "volume_Å3_per_atom": 22.06, "magnetic_order": "none", "dimensions_of_bonding": 3, "is_polar": false, "nearest_neighbours_Å": {"Ru–Ga": 2.6, "La–Ru": 2.63}, "neighbours": {"La": "6 Ru (1 at 2.63 and 5 at 2.99 to 3.51 Å), 4 Ga at 3.26 to 3.78 Å and 5 La at 3.58 to 3.91 Å", "Ru": "2 Ga at 2.60 and 2.63 Å, 6 La (1 at 2.63 and 5 at 2.99 to 3.51 Å) and 1 Ru at 2.73 Å [1 more Ru at 3.23 Å]", "Ga": "4 Ru (2 at 2.60 and 2 at 2.63 Å) and 6 La (2 at 3.26, 2 at 3.36 and 2 at 3.40 Å)"}, "lowest_mixture_of_other_formulas": [{"formula": "La5Ru3Ga2", "space_group": "I2_13", "share_of_atoms": 0.667, "formation_energy_eV_per_atom": -0.526, "structure_is_by_analogy": true}, {"formula": "LaRuGa", "space_group": "P4/nmm", "share_of_atoms": 0.2, "formation_energy_eV_per_atom": -0.601, "structure_is_by_analogy": true}, {"formula": "Ru", "share_of_atoms": 0.133}], "energy_above_that_mixture_meV_per_atom": 31}, "structure": {"cell": {"a": 10.109, "b": 5.901, "c": 7.917, "beta": 110.88}, "sites": [["La", "8f", 0.1505, 0.1456, 0.1568], ["Ru", "8f", 0.1375, 0.3421, 0.5322], ["Ga", "4e", 0, 0.5927, 0.25]], "relaxed_in": "r²SCAN", "before_relaxation": {"source": "a calculated one from the Open Quantum Materials Database", "space_group": "C2/c", "cell": {"a": 10.173, "b": 5.676, "c": 8.037, "beta": 107.76}, "sites": [["La", "8f", 0.1463, 0.1494, 0.1451], ["Ru", "8f", 0.1362, 0.3445, 0.5247], ["Ga", "4e", 0, 0.6072, 0.25]]}}, "notes_on_the_results": {"notes": ["DFT reaches this structure both by itself and after a learned potential has taken the relaxation's first steps. No distortion of lower symmetry was looked for, except any that an order of spins or orbitals brings, so the crystal may be unstable against one.", "No lower state came from starting with parallel spins."]}, "run_times": {"relaxation_and_ground_state": ["The learned potential PET-MAD, first guess at the structure, which DFT may not use (10 atoms): 10 s on 4 vCPUs (AMD EPYC).", "r²SCAN single point, 3 runs (10 atoms): from 17 s (48 k-points, spin-polarised) to 21 s (144 k-points, light settings) on 4 vCPUs (AMD EPYC), summing to 58 s.", "r²SCAN single point, 3 runs (10 atoms): from 9 s (144 k-points, spin-polarised, light settings) to 14 s (400 k-points) on 16 vCPUs (AMD EPYC), summing to 33 s.", "r²SCAN relaxation, 3 runs (10 atoms): from 12 s (72 k-points, 7 steps) to 32 s (192 k-points, 13 steps) on 16 vCPUs (AMD EPYC), summing to 62 s.", "r²SCAN single point with band energies (10 atoms, 200 k-points, bands at 298 k-points): 31 s on 16 vCPUs (AMD EPYC).", "Together these used 38 vCPU-minutes."]}}